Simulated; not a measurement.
{"formula": "HgGa4Sb4Te", "space_group": "R3m", "property": "point defect", "of": {"defect": "Co on Ga's site", "site": ["Ga", "3a", 0, 0, 0.196]}, "method": {"name": "HSE06 supercell at one k-point, with the atoms held where r²SCAN+rVV10 left them after a search in PBEsol, and corrected for its size", "program": "VASP 6.6.1, with our DFT code for the band gap and the permittivities, and pydefect 0.10.1 for the correction", "known_error": "Twelve levels of V to Ni in five semiconductors, none an oxide or halide, lay 0.2 eV too near the valence band on average and up to 0.75."}, "notes": ["Where Co has a partly filled d or f shell, its levels are less sure, since its structures and spins come from semilocal functionals, and a hybrid too can misplace such a shell.", "An electron that might trap itself beside it wasn't sought. Only the nearest neighbours are listed, so longer bonds may be left out.", "The remaining notes are on the crystal's structure and ground state.", "Without spin–orbit coupling, a narrow gap in r²SCAN+rVV10 of a compound of Sb, Te, Hg or Tl can be too wide as well as too narrow.", "With spin–orbit coupling a gap in r²SCAN+rVV10 is usually too narrow, so it needn't be nearer the real one than the gap without."], "caution": "Some of these results are doubtful; see the notes after them.", "structure": {"cell": {"a": 4.352, "c": 54.059}, "sites": [["Hg", "3a", 0, 0, 0], ["Ga", "3a", 0, 0, 0.196], ["Ga", "3a", 0, 0, 0.3993], ["Ga", "3a", 0, 0, 0.594], ["Ga", "3a", 0, 0, 0.7976], ["Sb", "3a", 0, 0, 0.0502], ["Sb", "3a", 0, 0, 0.245], ["Sb", "3a", 0, 0, 0.4483], ["Sb", "3a", 0, 0, 0.8466], ["Te", "3a", 0, 0, 0.6425]], "relaxed_in": "r²SCAN+rVV10", "starting_structure": "a calculated one, made by putting other elements into a structure from the Materials Project or the Crystallography Open Database and relaxing it with the learned potential PET-OMat"}, "values": {"host_band_gap_eV": 0.57, "stable_charges": [0, -1], "further_charges_may_be_stable": true, "transition_levels": [{"charges": "0/-1", "above_valence_band_eV": null, "below_conduction_band_eV": null}]}, "ground_state": {"method": "r²SCAN+rVV10", "program": "our DFT code", "energy_above_hull_meV_per_atom": 15, "magnetic_order": "none"}, "notes_on_the_results": {"notes": ["Charges from +2 to −4 were calculated, in a supercell of 70 atoms whose images lie 11.5 Å apart. There, at one mean-value k-point, away from Γ, VASP relaxed 38 defect structures with PBEsol, and then, with r²SCAN+rVV10, the best at each charge that the defect held. A relaxation stops, often at its first step in the second functional, once it is predicted to gain under 4 meV more in the first or 8 meV in the second, and that gain is counted. One that runs out of steps may have up to 50 meV left. The size correction (after Kumagai and Oba) uses a static permittivity of 15.3 to 15.4 by axis, from our DFT code's perturbation theory with r²SCAN. That functional gives this crystal a direct gap of only 0.22 eV, so the permittivity is a rough one, from a coarse k-mesh that avoids the points of high symmetry. Of three sites it is on the one that is lowest at a charge of 0, by 0.06 and 0.06 eV in PBEsol. Its other charges were started only there, and on another site its levels may differ. Of the four sites that Ga has, only three were calculated.", "VASP then ran HSE06 on three of the defect's structures and on the perfect cell, with the atoms held. Those are the states that were stable in r²SCAN or might become so, with any other spin that lay lowest in PBEsol but that neither of the two could hold, and the hybrid hasn't tested any other charge. The valence-band top is the perfect cell's highest level, moved by r²SCAN's step from its k-point to the true top, and the gap of 0.6 eV is HSE06's by our DFT code. Spin–orbit coupling is left out, and may narrow that gap by up to a few tenths of an eV.", "As the Fermi level rises through the gap, the defect's charge goes from 0 to −1. (0/−1) isn't settled: at a charge of 0, a further hole may well be held like the one before it, but this method can't show by how much. It isn't known whether the defect can turn positive.", "Counting from the valence-band top, the study from r²SCAN+rVV10's energies, in the same gap, has (0/−1) not settled.", "At a charge of −1, with three unpaired electrons and 91% of the atoms' spin on one Co, it has 4 Sb at 2.54 Å, where Ga had 4 Sb at 2.66 Å.", "In HSE06 some of the charge is in a band at a charge of 0, so that state is left out.", "These further numbers aren't settled. A state at a charge of 0 isn't counted, since some of the charge is in a band. If it is counted, then by HSE06's own states, at 0, −1 and −2, (0/−1) lies 0.03 eV inside the valence band. The energy of so spread a hole depends on the cell. At its one k-point, the perfect crystal's highest filled level lies 0.22 eV below the valence-band top, and the hole gains up to 0.06 eV by exchange with itself."]}, "run_times": {"this_property": ["Our DFT code, r²SCAN single point, 2 runs (10 atoms): 8 s (49 k-points) and 14 s (169 k-points) on 4 vCPUs (AMD EPYC).", "Our DFT code, r²SCAN single point with band energies, 3 runs (10 atoms, 100 k-points): from 12 s (bands at 3 k-points) to 18 s (bands at 55 k-points) on 4 vCPUs (AMD EPYC), summing to 47 s.", "Our DFT code, HSE06 single point with band energies, 2 runs (10 atoms, 64 k-points, bands at 3 k-points): 2.3 to 2.4 min each on 16 vCPUs (AMD EPYC).", "Our DFT code, r²SCAN single point with band energies (10 atoms, 100 k-points, bands at 4 k-points): 12 s on 4 vCPUs (Intel Xeon 6975P-C).", "Our DFT code, r²SCAN DFPT permittivity and Born charges with their ground state (10 atoms, 25 k-points): 5.8 min on 4 vCPUs (AMD EPYC 9R45).", "Our DFT code, r²SCAN DFPT Γ-point phonons with their ground state (10 atoms, 25 k-points): 52 min on 4 vCPUs (Intel Xeon 6975P-C).", "pydefect, finite-size charge corrections, 39 runs: 2 to 4 s each on 4 vCPUs, summing to 93 s.", "Its runs, timed or not, include those on the perfect crystal, and the semilocal search for the defect's structures."]}}